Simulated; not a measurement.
{"formula": "La3Pt2Cu2Si4", "space_group": "Immm", "property": "relaxed structure and formation energy", "method": {"name": "r²SCAN", "program": "dft", "known_error": "On alloys and other crystals with few anions or none in our tests, it missed measured formation enthalpies by 0.05 eV per atom and volumes by 1.5% on average. Its competing phases and elements may have used any of our builds. Put on one zero, their energies agreed within 0.13 meV per atom in nine of ten, but about one magnetic run in fifty ended in another state."}, "notes": ["A learned potential took the relaxation's first steps, and DFT finished it. No distortion of lower symmetry was looked for, except any that an order of spins or orbitals brings, so the crystal may be unstable against one.", "The values with spin–orbit coupling rest on a further run, with no atom moved. All the others leave it out.", "The hull is built from a list of measured and predicted phases of these elements, in the same method. Most of those were relaxed by a learned potential and then loosely by DFT, which in a few left the potential's cell as it was.", "In our tests the cohesive energies of 22 transition metals missed by 0.4 eV per atom on average, and a compound carries its elements' errors in proportion.", "The states at the Fermi level are averaged over about 0.1 eV.", "A label such as La1 counts that element's sites, in the structure's order.", "The formation energy is relative to double hcp La, fcc Pt, fcc Cu and diamond Si.", "Our list of phases has no other structure of this formula, so none was compared."], "values": {"formation_energy_eV_per_atom": -0.873, "energy_above_hull_meV_per_atom": 87, "cohesive_energy_eV_per_atom": 5.38, "band_gap_eV": 0.0, "states_at_fermi_level_per_eV_per_atom": 0.64, "unenhanced_sommerfeld_coefficient_mJ_per_K2_per_mol_of_atoms": 1.51, "density_g_per_cm3": 7.93, "volume_Å3_per_atom": 19.92, "magnetic_order": "none", "formation_energy_with_spin_orbit_eV_per_atom": -0.867, "band_gap_with_spin_orbit_eV": 0.0, "states_at_fermi_level_with_spin_orbit_per_eV_per_atom": 0.64, "dimensions_of_bonding": 3, "is_polar": false, "nearest_neighbours_Å": {"Cu–Si": 2.38, "Pt–Si": 2.49, "La–Cu": 3.19, "La–Si": 3.19}, "neighbours": {"La1": "4 Cu at 3.19 Å and 8 Si at 3.24 Å", "La2": "6 Si (2 at 3.19 and 4 at 3.24 Å), 4 Pt (2 at 3.23 and 2 at 3.33 Å) and 4 Cu at 3.24 Å [1 more Si at 3.80 Å]", "Pt": "4 Si at 2.49 Å, 4 Pt at 3.01 Å and 4 La (2 at 3.23 and 2 at 3.33 Å)", "Cu": "3 Si (2 at 2.38 and 1 at 2.41 Å) and 6 La (2 at 3.19 and 4 at 3.24 Å)", "Si1": "2 Cu at 2.38 Å, 1 Si at 2.42 Å and 6 La (2 at 3.19 and 4 at 3.24 Å)", "Si2": "1 Cu at 2.41 Å, 4 Pt at 2.49 Å and 4 La at 3.24 Å [1 more La at 3.80 Å]"}, "lowest_mixture_of_other_formulas": [{"formula": "LaPtSi", "space_group": "I4_1md", "share_of_atoms": 0.545, "formation_energy_eV_per_atom": -1.249, "structure_is_from": "the Materials Project"}, {"formula": "LaCu2Si2", "space_group": "I4/mmm", "share_of_atoms": 0.455, "formation_energy_eV_per_atom": -0.615, "structure_is_from": "the Materials Project"}], "energy_above_that_mixture_meV_per_atom": 87}, "structure": {"cell": {"a": 4.195, "b": 4.313, "c": 24.218}, "sites": [["La", "2a", 0, 0, 0], ["La", "4j", 0.5, 0, 0.1469], ["Pt", "4i", 0, 0, 0.2481], ["Cu", "4j", 0.5, 0, 0.4032], ["Si", "4i", 0, 0, 0.4499], ["Si", "4j", 0.5, 0, 0.3036]], "relaxed_in": "r²SCAN", "before_relaxation": {"source": "a calculated one from the Open Quantum Materials Database", "space_group": "Immm", "cell": {"a": 4.203, "b": 4.295, "c": 24.333}, "sites": [["La", "2a", 0, 0, 0], ["La", "4j", 0.5, 0, 0.1464], ["Pt", "4i", 0, 0, 0.2484], ["Cu", "4j", 0.5, 0, 0.4033], ["Si", "4i", 0, 0, 0.4502], ["Si", "4j", 0.5, 0, 0.3042]]}}, "notes_on_the_results": {"notes": ["No lower state came from starting with parallel or opposed spins."]}, "run_times": {"relaxation_and_ground_state": ["The learned potential PET-MAD, first guess at the structure, which DFT may not use (11 atoms): 16 s on 4 vCPUs (AMD EPYC).", "r²SCAN single point, 8 runs (11 atoms): from 17 s (200 k-points, light settings) to 72 s (400 k-points) on 4 vCPUs (Intel Xeon), summing to 4.6 min.", "r²SCAN single point, 4 runs (22 atoms, spin-polarised, light settings): from 15 s (100 k-points) to 27 s (72 k-points) on 16 vCPUs, summing to 74 s.", "r²SCAN relaxation (11 atoms, 200 k-points, 6 steps): 14 s on 16 vCPUs (Intel Xeon).", "r²SCAN single point with band energies (11 atoms, 200 k-points, bands at 174 k-points): 23 s on 16 vCPUs (Intel Xeon).", "r²SCAN single point with density of states (11 atoms, 147 k-points, 1,176-point k-mesh for the density of states): 12 s on 16 vCPUs (AMD EPYC).", "r²SCAN+SOC single point with density of states (11 atoms, 147 k-points, 1,176-point k-mesh for the density of states): 30 s on 16 vCPUs (AMD EPYC).", "Together these used 60 vCPU-minutes."]}}